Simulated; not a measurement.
{"conductor": "W (bcc)", "boundary": "Σ5 (210)[001] symmetric tilt boundary", "disorientation_deg": 36.9, "guest": "P", "series": ["The resistance that guests add to the Σ5 (210)[001] symmetric tilt boundary of W (bcc)", "The resistance that P adds to conductors' grain boundaries"], "method": "Landauer transmission at zero bias between two semi-infinite perfect crystals, from plane-wave PAW DFT in our DFT code, in r²SCAN, PBEsol, LAK (the meta-GGA of Lebeda, Aschebrock and Kümmel) and PBEsol+SOC (with spin–orbit coupling), all on one structure. The junction's potential comes from a slab of 277 atoms, with about 15 Å or more of each crystal, k-points that span 38 Å or more, a Gaussian smearing of 0.1 eV and no search for lower electronic states. Each crystal's potential comes from a bulk run of its own. The plane waves fade out smoothly around 330 eV in r²SCAN, 330 eV in PBEsol, 570 eV in LAK and 330 eV in PBEsol+SOC. The conductance per area, G, is averaged over the electrons' energies at 300 K, with the atoms at rest, and is summed over 434 inequivalent k-points in r²SCAN, which the program refined. With G₁ and G₂ the perfect crystals' ballistic conductances, the specific resistance is 1/G − (1/G₁ + 1/G₂)/2, a formula that takes the arriving electrons' directions to be randomised. 1 fΩ m² is 10⁻¹⁵ Ω m². Those sizes and methods are of the cell with 1.11 guests per nm². The clean boundary has the same cutoffs, in its own repeat.", "structure_found_by": "The clean boundary is flat, ordered and at 0 K. 7,752 trials on interatomic potentials, ranked by the learned potential PET-MAD, proposed its forms. r²SCAN relaxed the best in a periodic bicrystal, whose boundaries are about 13 Å apart, and this is the lowest that ended soundly, or the simplest that ties with it. It was then set between two perfect crystals at r²SCAN's lattice, which were held at the offset of that bicrystal's grains, and r²SCAN relaxed the 20 Å between them again, in a slab with about 7 Å or more of each. At 1.11 guests per nm², a learned potential proposed the guest's sites, r²SCAN relaxed 7 of them, and the lowest sound one was taken. Every cell was relaxed as a bicrystal with guests at one of its two boundaries, whose grains could part and slide, and then between perfect crystals as the clean one was. The guests are an ordered array, and not a random one. The dilute guest had no moment over 0.1 μB, so no cell has spin.", "tests": "On 15 ordered grain boundaries in 11 conductors, 25 Å of each crystal in the slab changed the resistance by at most 0.5%. Relaxing a region about 10 Å thicker around each of those boundaries changed its resistance by at most 2%. As a second code, SIESTA with TBtrans repeated 200 of our smaller ordered boundaries in PBEsol, on the same structures and by the same formula. Of those, 95 had a guest, and 183 were drawn at random. It gave no result on 2 more. Our DFT code's whole resistance differed from SIESTA's by a median 1.3%, and by at most 20%. In seven null tests, in which the guest was the host's own atom in a shaken supercell, the resistance came within 1.5% of the clean boundary's, and our margin for a real change is twice that. Without the refined run, what the guests add in the main method moved by a median 0.2% of the clean boundary's resistance, and by at most 3%, in 51 cells of 19 cases. A null test at copper's coherent twin was then 3.6% off, so without that run the margin is 7% at a boundary that reflects under a tenth.", "lab_check": "We found no usable measurement of what a known amount of an impurity adds to a boundary's resistance. On elemental metals' clean boundaries this method missed its lab check, as in earlier studies, since real polycrystals resisted up to several times as much.", "the_dilute_site": {"about": "In r²SCAN, PBEsol and RPBE, on r²SCAN's structures, scaled to each method's lattice, at a fixed length and at 0 K. A negative energy favours the boundary over the guest's lowest site in the bulk. In 20 tests, twice the area moved such an energy by about 0.04 eV on average (3 to 6% of the mean size), and by 0.2 eV at most. The lab check above isn't of these energies.", "sort": "in place of W", "distance_from_the_boundary's_plane_A": 0.73, "segregation_energy_eV": {"r²SCAN": -3.5, "PBEsol": -3.14, "RPBE": -3.17}}, "by_coverage": [{"guests_per_nm2": 1.11, "guests'_spacing_along_their_rows_and_between_those_A": [7.1, 12.7], "doubts": ["Some of these results are doubtful; see the notes after them."], "results": {"r²SCAN": {"specific_resistance_fOhm_m2": 1.45, "conductance_per_fOhm_m2": 0.3814, "perfect_crystal's_ballistic_conductance_per_fOhm_m2": 0.852, "percent_of_channels_reflected": 55.3, "program's_estimate_of_the_k_sum's_error_in_the_conductance_percent": 0.8}, "PBEsol": {"specific_resistance_fOhm_m2": 1.33, "conductance_per_fOhm_m2": 0.4162, "perfect_crystal's_ballistic_conductance_per_fOhm_m2": 0.935, "percent_of_channels_reflected": 55.5, "program's_estimate_of_the_k_sum's_error_in_the_conductance_percent": 0.7}, "LAK": {"specific_resistance_fOhm_m2": 1.72, "conductance_per_fOhm_m2": 0.3273, "perfect_crystal's_ballistic_conductance_per_fOhm_m2": 0.747, "percent_of_channels_reflected": 56.2, "program's_estimate_of_the_k_sum's_error_in_the_conductance_percent": 0.8}, "PBEsol+SOC": {"specific_resistance_fOhm_m2": 1.58, "conductance_per_fOhm_m2": 0.3515, "perfect_crystal's_ballistic_conductance_per_fOhm_m2": 0.792, "percent_of_channels_reflected": 55.6, "program's_estimate_of_the_k_sum's_error_in_the_conductance_percent": 0.9}}, "clean_boundary's_specific_resistance_fOhm_m2": {"r²SCAN": 1.41, "PBEsol": 1.33, "LAK": 1.59, "PBEsol+SOC": 1.59}, "added_resistance_fOhm_m2": {"r²SCAN": 0.03, "PBEsol": 0.0, "LAK": 0.12, "PBEsol+SOC": -0.01}, "added_as_percent_of_the_clean": {"r²SCAN": 2, "PBEsol": 0, "LAK": 8, "PBEsol+SOC": -1}, "agreement": "The change is within our margin of 3% in some of the methods.", "in_r²SCAN": {"guest's_neighbours_within_1.25_times_its_shortest_bonds_A": {"W": [2.44, 2.45, 2.46, 2.47, 2.49, 2.58, 2.59, 2.67, 2.76]}, "widening_over_the_clean_boundary_A": -0.03, "grains'_slide_from_the_start_A": 0.22, "largest_change_in_a_distance_under_3.5_A_from_the_start_A": 0.11, "guest's_Bader_charge_e": -1.31}, "notes_on_the_results": {"doubts": ["The methods differ by more than twofold on what the guest adds, so its size is unsettled.", "In r²SCAN and PBEsol and LAK and PBEsol+SOC this cell or the clean one lacks the second, refined self-consistent run, so their difference is less sure.", "In the transmission's longer slab r²SCAN leaves a force of 0.13 eV/Å on a relaxed atom."]}}], "the_boundary": {"about": "In r²SCAN, for the clean boundary in the periodic bicrystal. A bond joins atoms within 3.83 Å. An atom is disturbed if its neighbours lie, as a root mean square, over a tenth of the shortest bond from their places in either grain.", "lattice_constants_A": [3.169, 3.169, 3.169], "energy_J_m2": 2.856, "excess_volume_A3_per_A2": 0.3, "repeat's_area_A2": 89.8, "the_boundary's_plane_is": "no mirror or glide plane", "disturbed_atoms_per_nm2": 36.7, "net_bonds_missing_per_nm2": 4.5, "shortest_distances_A": {"bicrystal": {"W–W": 2.52}, "bulk": {"W–W": 2.74}}}, "structure_at_1.11_guests_per_nm2": {"guest's_place_among_the_atoms_between_counted_from_0": 51, "repeat_in_the_plane_A": [[12.676, 0.0, 0.0], [0.0, 7.0861, 0.0]], "lower_crystal": {"fills_the_heights_below_A": 3.428, "vectors_A": [[3.169, 0.0, 0.0], [0.0, 7.0861, 0.0], [-1.5845, 2.1258, 0.7086]], "atoms_A": [["W", 2.398, 7.086, 6.616]]}, "atoms_between_A": [["W", 8.739, 5.67, 3.781], ["W", 11.904, 5.67, 3.781], ["W", 2.396, 5.67, 3.776], ["W", 5.57, 5.671, 3.775], ["W", 7.158, 0.712, 4.491], ["W", 10.322, 0.711, 4.494], ["W", 0.81, 0.712, 4.492], ["W", 3.983, 0.707, 4.487], ["W", 5.57, 2.828, 5.195], ["W", 8.741, 2.83, 5.205], ["W", 11.904, 2.83, 5.207], ["W", 2.398, 2.828, 5.197], ["W", 3.984, 4.96, 5.898], ["W", 7.16, 4.961, 5.899], ["W", 10.323, 4.967, 5.909], ["W", 0.81, 4.961, 5.9], ["W", 5.576, 0.002, 6.607], ["W", 2.393, 0.001, 6.609], ["W", 8.746, 0.005, 6.633], ["W", 11.902, 0.004, 6.637], ["W", 3.985, 2.108, 7.329], ["W", 7.158, 2.119, 7.337], ["W", 10.325, 2.124, 7.339], ["W", 0.814, 2.119, 7.339], ["W", 5.576, 4.244, 7.984], ["W", 2.397, 4.244, 7.987], ["W", 8.738, 4.252, 8.019], ["W", 11.911, 4.251, 8.023], ["W", 3.986, 6.392, 8.703], ["W", 7.165, 6.398, 8.731], ["W", 0.808, 6.396, 8.738], ["W", 10.325, 6.393, 8.768], ["W", 5.569, 1.386, 9.477], ["W", 2.407, 1.385, 9.48], ["W", 8.749, 1.406, 9.512], ["W", 11.903, 1.404, 9.521], ["W", 3.99, 3.523, 10.07], ["W", 7.142, 3.552, 10.094], ["W", 10.325, 3.574, 10.1], ["W", 0.835, 3.553, 10.097], ["W", 5.553, 5.703, 10.747], ["W", 2.431, 5.7, 10.754], ["W", 8.67, 5.694, 10.879], ["W", 11.954, 5.69, 10.898], ["W", 7.143, 0.727, 11.729], ["W", 0.846, 0.715, 11.737], ["W", 10.334, 0.689, 11.784], ["W", 5.567, 2.876, 12.145], ["W", 2.429, 2.874, 12.146], ["W", 8.738, 3.054, 12.159], ["W", 11.932, 3.06, 12.163], ["P", 4.008, 4.904, 12.456], ["W", 4.0, 0.489, 12.475], ["W", 6.268, 5.522, 13.305], ["W", 1.781, 5.527, 13.331], ["W", 8.962, 5.544, 13.448], ["W", 11.784, 5.546, 13.478], ["W", 7.217, 3.16, 14.256], ["W", 10.347, 3.148, 14.258], ["W", 0.8, 3.162, 14.257], ["W", 4.006, 3.242, 14.267], ["W", 5.609, 0.994, 14.714], ["W", 2.413, 0.998, 14.722], ["W", 8.766, 0.979, 14.757], ["W", 11.929, 0.986, 14.766], ["W", 4.015, 6.025, 15.408], ["W", 7.222, 6.005, 15.649], ["W", 0.807, 6.009, 15.666], ["W", 10.349, 6.006, 15.705], ["W", 5.609, 3.895, 16.272], ["W", 2.415, 3.897, 16.275], ["W", 8.782, 3.863, 16.323], ["W", 11.919, 3.865, 16.327], ["W", 4.014, 1.734, 16.921], ["W", 7.18, 1.726, 16.968], ["W", 0.846, 1.729, 16.971], ["W", 10.35, 1.727, 16.989], ["W", 5.579, 6.713, 17.652], ["W", 2.448, 6.714, 17.657], ["W", 8.763, 6.708, 17.718], ["W", 11.937, 6.709, 17.721], ["W", 4.014, 4.582, 18.372], ["W", 7.178, 4.575, 18.421], ["W", 0.85, 4.575, 18.426], ["W", 10.351, 4.565, 18.455], ["W", 5.596, 2.451, 19.078], ["W", 2.433, 2.451, 19.08], ["W", 8.763, 2.442, 19.108], ["W", 11.941, 2.442, 19.11], ["W", 4.015, 0.328, 19.789], ["W", 7.171, 0.328, 19.816], ["W", 0.858, 0.328, 19.818], ["W", 10.352, 0.328, 19.834], ["W", 11.942, 5.286, 20.535], ["W", 8.763, 5.286, 20.534], ["W", 5.594, 5.289, 20.516], ["W", 2.436, 5.289, 20.517], ["W", 0.852, 3.157, 21.236], ["W", 10.353, 3.155, 21.248], ["W", 7.179, 3.157, 21.235], ["W", 4.016, 3.161, 21.222], ["W", 2.435, 1.038, 21.934], ["W", 11.942, 1.036, 21.945], ["W", 8.765, 1.036, 21.944], ["W", 5.596, 1.038, 21.933], ["W", 4.016, 5.999, 22.65], ["W", 0.852, 5.998, 22.656], ["W", 10.354, 5.998, 22.661], ["W", 7.18, 5.998, 22.656]], "upper_crystal": {"fills_the_heights_above_A": 23.005, "vectors_A": [[-3.169, 0.0, 0.0], [0.0, -7.0861, 0.0], [1.5845, -2.1258, 0.7086]], "atoms_A": [["W", 10.355, 0.328, 19.816]]}}, "run_times": ["r²SCAN relaxation between two leads, in our DFT code (189 atoms): 26 s on one H200.", "r²SCAN relaxation of a bicrystal and its third vector, in our DFT code, 2 runs (146 atoms): 124 to 227 s each on 32 vCPUs (AMD EPYC, Intel Xeon).", "r²SCAN relaxation between two leads, in our DFT code (189 atoms): 29 s on one H100.", "r²SCAN transmission in our DFT code (277 atoms): 608 s on one H100.", "PBEsol transmission in our DFT code (277 atoms): 529 s on one H100.", "LAK transmission in our DFT code, 2 runs (277 atoms): 840 to 870 s each on one H100.", "PBEsol+SOC transmission in our DFT code, 2 runs (277 atoms): 3,503 to 5,238 s each on one H100.", "r²SCAN transmission in our DFT code (277 atoms): 18,783 s on 32 vCPUs (Intel Xeon).", "PBEsol transmission in our DFT code (277 atoms): 10,250 s on 32 vCPUs (AMD EPYC)."]}